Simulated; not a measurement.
{"formula": "CaZrV2O8", "space_group": "I-4m2", "property": "point defect", "of": {"defect": "Ca on Zr's site"}, "method": {"name": "r²SCAN supercell at one k-point, searched from several starting structures in PBEsol, relaxed in VASP, given its energies by single points in our DFT code, corrected for its size, and set against HSE06's band edges", "program": "VASP 6.6.1 for the supercells' structures, with our DFT code for their energies, our DFT code for the band edges and the permittivity, and pydefect 0.10.1 for the correction", "known_error": "This sort of defect wasn't checked systematically, but donors' levels deeper than 0.1 eV were 0.4 eV from measured ones on average, and anion vacancies' 0.6 eV, and localised holes were up to 0.8 eV too deep; formation energies were 0.5 eV off for Schottky and Frenkel pairs, nearly all in halides, and a like calculation of neutral oxygen vacancies was 0.8 eV off. All those tests but the oxygen vacancies' had VASP's energies for the supercells, and not our DFT code's. The cells weren't relaxed again in our DFT code, which would usually change the energies only slightly. A capture's relaxation and emission peak are more sensitive to that."}, "notes": ["Charges from 0 to −2 were calculated, in a supercell of 72 atoms whose images lie 9.9 Å apart. There, at one mean-value k-point, away from Γ, VASP relaxed nine defect structures with PBEsol, and then, with r²SCAN, the best at each charge that the defect held. A relaxation stops, often at its first step in the second functional, once it is predicted to gain under 4 meV more in the first or 8 meV in the second, and that gain is counted. One that runs out of steps may have up to 50 meV left. The size correction (after Kumagai and Oba) uses a static permittivity of 13 to 21 by axis.", "Only the nearest neighbours are listed, so longer bonds may be left out. In such a compound of V, HSE06's gap may be too wide as well as too narrow, and the levels' depths err with it. The edges' error also passes into the formation energies of charged states, and of those with a shallow or localised carrier.", "The remaining notes are on the crystal's structure and ground state.", "In our tests on thirteen oxides of pentavalent V, the gap in r²SCAN was from 13% narrower than the measured one to 30% wider, and more often wider."], "caution": "Some of these results are doubtful; see the notes after them.", "values": {"host_band_gap_eV": 3.98, "stable_charges": [0, -1, -2], "further_charges_may_be_stable": true, "transition_levels": [{"charges": "0/-1", "above_valence_band_eV": null, "below_conduction_band_eV": null}, {"charges": "-1/-2", "above_valence_band_eV": 1.13, "below_conduction_band_eV": 2.85, "kind": "hole localised at the defect"}], "formation_energy_with_fermi_level_at_valence_band_top_eV": {"0": null, "-1": 4.72, "-2": 5.85}, "formation_energy_with_fermi_level_in_mid_gap_eV": 1.87, "growth_for_these_energies": {"favours_the_defect": "most", "chemical_potentials_from_elements_at_0_K_eV": {"Ca": -6.51, "Zr": -9.03}, "in_equilibrium_with": ["O₂ gas at 1000 K and 1 bar", "solid Ca₂V₂O₇ from the Materials Project"]}, "opposite_growth": {"chemical_potentials_from_elements_at_0_K_eV": {"Ca": -5.91, "Zr": -7.33}, "in_equilibrium_with": ["solid ZrO₂ from the Materials Project", "solid V₉O₁₇", "solid V₆O₁₃ from the Materials Project"], "adds_to_formation_energy_eV": 1.09}, "unpaired_electrons": {"-1": 1, "-2": 0}, "capture_of_a_carrier": {"charge_before": -1, "captures": "electron", "zero_phonon_line_eV": 2.85, "relaxation_energy_eV": 0.72, "mean_phonon_energy_meV": 70, "huang_rhys_factor": 10.4, "classical_barrier_to_nonradiative_capture_eV": 1.58, "emission_peak_if_radiative_eV": 2.13, "emission_width_at_300_K_eV": 0.56}}, "structure": {"cell": {"a": 7.011, "c": 6.143}, "sites": [["Ca", "2a", 0, 0, 0], ["Zr", "2c", 0, 0.5, 0.25], ["V", "2b", 0, 0, 0.5], ["V", "2d", 0, 0.5, 0.75], ["O", "8i", 0.1964, 0, 0.6649], ["O", "8i", 0.3219, 0, 0.0612]], "relaxed_in": "r²SCAN", "starting_structure": "a calculated one from the Materials Project"}, "ground_state": {"method": "r²SCAN", "program": "our DFT code", "energy_above_hull_meV_per_atom": 0, "magnetic_order": "none"}, "notes_on_the_results": {"notes": ["Aligned by the mean electrostatic potential, HSE06's valence-band top lies 0.67 eV below r²SCAN's, and its conduction-band bottom 0.45 eV above r²SCAN's, whose gap is 2.86 eV with the supercell's settings. Unless it is said below, a deep level stays put while those edges move, so its depth changes by that edge's shift.", "The formation energies and levels are from single points in our DFT code with r²SCAN, at the same k-point, on the structures that VASP relaxed: the perfect cell's and the defect's at charges of 0 and −2, and also as the trapped hole distorts it. The elements' energies are our DFT code's too, as the chemical potentials are. The structures, the spins, the orbitals that decide which states count, the band masses and the relaxation that follows a capture are VASP's. So are r²SCAN's own gap and band edges above, and the energy by which the perfect crystal traps a carrier, which therefore compares only roughly with the energies here.", "The level (0/−1) isn't given: a further hole may well be held like the one before it, but this method can't show how deeply. At the level (−1/−2) the hole is localised on and around one O (one with 2 Ca and 1 V neighbours). Its energy is taken from the orbital that it empties, in the distorted cell with that orbital filled, since r²SCAN would spread it out, and moves with the valence-band top from r²SCAN to HSE06. It isn't known whether the defect can turn positive.", "At a charge of −2, it has 8 O at 2.34 to 2.49 Å, where Zr had 8 O at 2.19 to 2.28 Å. At a charge of −1 the defect has the localised hole. 42% of its orbital is on one O, with 40% on another O nearby. The first O's bond to V, of 1.68 Å, lengthens by 0.03 Å, and its 2 bonds to Ca, of 2.25 to 2.49 Å, lengthen by between 0.08 and 0.12 Å.", "At a charge of 0 it or the atoms near it can rearrange, but the best such structure that was found misses being stable by 0.50 eV where it comes nearest: it has 8 O at 2.20 to 2.48 Å, where Zr had 8 O at 2.19 to 2.28 Å, and lies 0.3 Å off the site, and two O have formed a bond of 1.49 Å.", "At a charge of −1 the defect can capture an electron from the conduction-band bottom, which frees 2.85 eV. The atoms then move, by 1.8 amu^½ Å in mass-weighted distance, and give 0.72 eV to phonons, so the emission peaks at 2.13 eV. Of that relaxation, 0.23 eV is the correction for the cell's size, mostly for the ions' polarisation beyond it. The motion and its forces are only those within the cell. By the forces that set off that motion, the phonons' mean energy is 70 meV, and so the Huang–Rhys factor is 10. That makes the band 0.53 eV wide at half its height in the cold, and 0.56 eV at 300 K. The two states' parabolas cross 1.6 eV up, which is the classical barrier to capture without light. Any error in HSE06's gap passes into these energies. Stiff modes rule the phonons' mean energy, so the Huang–Rhys factor is a lower bound. In our tests in GaN, this method's emission peaks were 0.15 to 0.9 eV too low.", "These further numbers aren't settled. By r²SCAN's own states, at 0 and −2, without the trapped one, (0/−2) lies 0.40 eV above the valence-band top.", "By this method a hole also traps itself in the perfect crystal, by 0.35 eV, so no more than the rest of its depth binds it to the defect.", "These numbers aren't settled, and are only for information. With the Fermi level at the valence-band top, the formation energy came out at 4.56 eV or less at a charge of 0. A bound isn't a run's energy, but that of the next charge with a weakly bound carrier added.", "O₂ is taken as no richer than at 1000 K and 1 bar, and all else is at 0 K. With the Fermi level less than 1.06 eV below the conduction-band bottom its energy is below zero, so it would form until it had pushed the Fermi level back."]}, "run_times": {"this_property": ["Our DFT code, r²SCAN single point, 5 runs: from 4 s (12 atoms, 4×4×4 k-mesh) to 35 s (72 atoms, 1 k-point) on 4 vCPUs, summing to 93 s.", "Our DFT code, HSE06 single point with band energies (12 atoms, 4×4×4 k-mesh, bands at 1 k-point): 28 s on 16 vCPUs (AMD EPYC).", "Our DFT code, r²SCAN single point with band energies (12 atoms, 5×5×5 k-mesh, bands at 4 k-points): 8 s on 4 vCPUs (AMD EPYC).", "Our DFT code, r²SCAN DFPT Γ-point phonons, permittivity and Born charges with their ground state (12 atoms, 5×5×5 k-mesh, further k-points of its own for the field's response): 1.8 min on 4 vCPUs (Intel Xeon Platinum 8488C).", "pydefect, finite-size charge corrections, 13 runs: 2 to 4 s each on 4 vCPUs, summing to 34 s.", "Our DFT code, r²SCAN single point with band energies (12 atoms, 5×5×5 k-mesh, bands at 16 k-points): 10 s on 4 vCPUs (Intel Xeon).", "Its runs, timed or not, include those on the perfect crystal, and any on an element, but not those behind its hull of competing phases."]}}